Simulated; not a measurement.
{"formula": "Ca3Bi2", "space_group": "P-3m1", "property": "lattice thermal conductivity", "of": {"temperature_K": 600}, "method": {"name": "the phonons' Boltzmann equation with three-phonon, four-phonon and isotope scattering, and wave-like tunnelling between branches, on forces from r²SCAN+rVV10", "program": "The DFT code, phono3py 4.13 and FourPhonon 1.3, with our own scripts for the force constants", "known_error": "In our test of r²SCAN near 300 K on 7 crystals with such strongly damped phonons, it was typically a factor of 1.4 from the measured value, and mostly too low."}, "notes": ["The conductivity is a mean over directions, for the perfect lattice as it is at 0 K, whether or not that survives to this temperature.", "The force constants were fitted to the forces in 114 randomly displaced supercells, with Born charges found by perturbation theory with r²SCAN.", "The strongest bonds set the cubic forces' share, which says little of a loosely held atom.", "The carriers' medians are weighted by the heat that each mode carries, and that of the free path needn't be the product of the other two. These medians follow whichever modes still carry the heat, so more scattering can raise them.", "Branches are counted from the lowest at each wavevector.", "The phonons' mesh has 2,475 wavevectors, and a listed mode's share of the heat is that of all its equivalent wavevectors together. The modes nearest Γ also stand for the longer waves that the mesh misses, so their shares, and those of the lowest frequencies, depend on the mesh. The four-phonon rates are sampled at random, so the lifetime and share of a mode that is scattered mostly that way can be far off.", "Tunnelling between branches is in the conductivity, and is left out of the shares of the heat and of the medians.", "An element's sites are numbered in the order in which the structure lists them.", "Wavevectors q are in the reciprocal axes of the conventional cell.", "The vibrations are calculated without spin–orbit coupling, which can shift them with such heavy atoms.", "The remaining notes are on the crystal's structure and ground state.", "Without spin–orbit coupling, the gap in r²SCAN+rVV10 of a compound of Pb, Bi or Po can be far wider than the real one, as it is in PbTe and Bi₂Te₃.", "With spin–orbit coupling a gap in r²SCAN+rVV10 is usually too narrow, so it needn't be nearer the real one than the gap without."], "caution": "Some of these results are doubtful; see the notes after them.", "structure": {"cell": {"a": 5.206, "c": 7.456}, "sites": [["Ca", "1a", 0, 0, 0], ["Ca", "2d", "1/3", "2/3", 0.3376], ["Bi", "2d", "1/3", "2/3", 0.7802]], "relaxed_in": "r²SCAN+rVV10", "starting_structure": "a calculated one from the Open Quantum Materials Database"}, "values": {"conductivity_W_per_m_K": 0.99, "conductivity_by_axis_W_per_m_K": {"a": 0.93, "b": 0.93, "c": 1.1}, "isotopically_pure_conductivity_W_per_m_K": 0.99, "conductivity_in_100_nm_grains_W_per_m_K": 0.77, "conductivity_by_axis_within_one_100_nm_grain_W_per_m_K": {"a": 0.7, "b": 0.7, "c": 0.89}, "frequency_below_which_heat_is_carried_in_100_nm_grains_cm-1": {"50%": 33, "90%": 113}, "percent_of_heat_by_the_lowest_three_branches_in_100_nm_grains": 80, "lattice_thermal_diffusivity_mm2_per_s": 0.84, "isochoric_heat_capacity_MJ_per_m3_K": 1.17, "heat_carriers": {"median_free_path_nm": 15, "median_speed_km_per_s": 2.0, "median_lifetime_ps": 6.1, "percent_of_heat_capacity_that_carries_half_the_heat": 0.92}, "frequency_below_which_heat_is_carried_cm-1": {"50%": 27, "90%": 69}, "percent_of_heat_by_frequency_cm-1": {"0 to 20": 33, "20 to 40": 36, "40 to 60": 18, "60 to 80": 5, "80 to 100": 0, "100 to 120": 1, "120 to 140": 1, "140 to 160": 1, "over 160": 4}, "percent_of_heat_by_branch": {"1": 25, "2": 29, "3": 31, "4": 3, "5": 3, "6": 1, "7 to 15": 8}, "modes_that_carry_the_most_heat": [{"branch": 3, "at": "q = (1/15, 0, 0)", "equivalent_wavevectors": 6, "frequency_cm-1": 17, "speed_km_per_s": 3.3, "lifetime_ps": 61, "percent_of_heat": 8.7}, {"branch": 2, "at": "q = (1/15, 0, 1/11)", "equivalent_wavevectors": 6, "frequency_cm-1": 13, "speed_km_per_s": 2.1, "lifetime_ps": 89, "percent_of_heat": 4.2}, {"branch": 3, "at": "q = (0, 1/15, 1/11)", "equivalent_wavevectors": 6, "frequency_cm-1": 23, "speed_km_per_s": 3.5, "lifetime_ps": 32, "percent_of_heat": 4.0}, {"branch": 2, "at": "q = (1/15, 0, 0)", "equivalent_wavevectors": 6, "frequency_cm-1": 11, "speed_km_per_s": 2.2, "lifetime_ps": 36, "percent_of_heat": 2.2}, {"branch": 3, "at": "q = (1/15, 0, 1/11)", "equivalent_wavevectors": 6, "frequency_cm-1": 21, "speed_km_per_s": 3.2, "lifetime_ps": 17, "percent_of_heat": 1.9}, {"branch": 1, "at": "q = (1/15, 0, 0)", "equivalent_wavevectors": 6, "frequency_cm-1": 8, "speed_km_per_s": 1.8, "lifetime_ps": 38, "percent_of_heat": 1.5}, {"branch": 1, "at": "q = (1/15, 1/15, 1/11)", "equivalent_wavevectors": 12, "frequency_cm-1": 15, "speed_km_per_s": 2.1, "lifetime_ps": 17, "percent_of_heat": 1.3}, {"branch": 2, "at": "q = (1/15, 1/15, 0)", "equivalent_wavevectors": 6, "frequency_cm-1": 19, "speed_km_per_s": 2.1, "lifetime_ps": 32, "percent_of_heat": 1.3}], "heat_capacity_weighted_anharmonic_linewidth_percent_of_frequency": 7.9, "cubic_forces_at_classical_thermal_displacements_percent_of_harmonic": 29, "four_phonon_percent_of_heat_carrying_phonons_scattering": 19, "tunnelling_percent_of_conductivity": 13}, "ground_state": {"method": "r²SCAN+rVV10", "program": "dft", "energy_above_hull_meV_per_atom": 27, "magnetic_order": "none"}, "notes_on_the_results": {"notes": ["The conductivity would be 25% higher without four-phonon scattering, and unchanged in the relaxation-time approximation.", "Our own correction for the longest sound waves, which phono3py's mesh samples poorly, gives 10% of the conductivity.", "The grains' walls are taken to scatter every phonon. The conductivity in grains includes 0.12 W/(m K) of tunnelling, which was calculated again with the walls' scattering added to the modes' widths. The values by axis within one grain include tunnelling.", "Tunnelling isn't calculated again for the mean values without four-phonon scattering and with one isotope of each element, but is held at 0.12 W/(m K).", "By the fitted force constants, the lowest optical mode at Γ is 60 cm⁻¹, moving the atoms mostly perpendicular to c, with 91% of its kinetic energy on Bi; and the lowest mode of the waves that double the cell, at L, is 22 cm⁻¹, moving the atoms mostly along c, with 76% of its kinetic energy on Bi and 24% on Ca (17% on Ca2). Under 40 cm⁻¹ the fit can be off by tens of cm⁻¹, and can hide a weak instability. A mode can be low because its atoms are heavy, so these shares needn't show which atom is held most loosely.", "At 600 K its phonons are strongly damped. Heat then also shifts their frequencies, which is left out, and can change the value by a third or more.", "A separate calculation of its harmonic spectrum, by frozen waves, found no imaginary mode at its own wavevectors.", "The remaining notes are on the crystal's structure and ground state.", "The crystal lies 27 meV per atom above another structure of this formula, one from our own calculations in space group Pnma."]}, "run_times": {"this_property": ["Drawing of randomly displaced supercells: 1 s on 4 vCPUs (AMD EPYC).", "r²SCAN+rVV10 single point, 52 runs: from 8 s (30 atoms, 2×2×2 k-mesh) to 24 s (30 atoms, 18 k-points) on 16 vCPUs (AMD EPYC), summing to 11 min.", "r²SCAN+rVV10 single point, 66 runs: from 15 s (20 atoms, 2×2×2 k-mesh) to 30 s (25 atoms, 8 k-points) on 4 vCPUs (AMD EPYC), summing to 24 min.", "r²SCAN DFPT permittivity and Born charges with their ground state (5 atoms, 144 k-points, further k-points of its own for the field's response): 26 s on 16 vCPUs (AMD EPYC).", "phono3py and FourPhonon, phonon Boltzmann transport with three-phonon scattering and randomly sampled four-phonon processes, after a fit of force constants to given forces (5 atoms, 2,475 three-phonon q-points): 2.6 min on 16 vCPUs (Intel Xeon).", "Together these used 5.3 vCPU-hours."]}}